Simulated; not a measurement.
{"formula": "Sn3SbSe6", "space_group": "P2_1/m", "property": "electric field gradients and quadrupole couplings", "method": {"name": "r²SCAN+rVV10", "program": "dft", "known_error": "In our tests on 74 crystals, 83 quadrupole couplings of various elements lay typically 10% from the measured ones, and within 25% four times in five, though small ones can be far off."}, "notes": ["The gradients are for atoms at rest. Vzz is the tensor's principal value of largest size. A coupling is the size of eQVzz/h, for the isotope's tabulated quadrupole moment Q (Stone, IAEA, INDC(NDS)-0833, 2021). A site's number counts its element's sites in the structure's order.", "Spin–orbit coupling is left out, which can move the gradients at and beside Sn and Sb. In our tests it moved some heavy elements' by next to nothing, and Bi's in Bi₂Se₃ by over half."], "caution": "Some of these results are doubtful; see the notes after them.", "values": {"sites": {"Sn1": {"Vzz_1e21_V_per_m2": 2.46, "asymmetry": 0.09}, "Sn2": {"Vzz_1e21_V_per_m2": -7.79, "asymmetry": 0.78}, "Sn3": {"Vzz_1e21_V_per_m2": -3.05, "asymmetry": 0.35}, "Sb": {"Vzz_1e21_V_per_m2": 2.7, "asymmetry": 0.8, "Vzz_axis": "along c", "isotope": "121Sb", "quadrupole_coupling_size_MHz": 35.5, "highest_NQR_line_MHz": 9.7}, "Se1": {"Vzz_1e21_V_per_m2": -6.49, "asymmetry": 0.86}, "Se2": {"Vzz_1e21_V_per_m2": -10.2, "asymmetry": 0.05}, "Se3": {"Vzz_1e21_V_per_m2": -5.64, "asymmetry": 0.39}, "Se4": {"Vzz_1e21_V_per_m2": 9.77, "asymmetry": 0.33}, "Se5": {"Vzz_1e21_V_per_m2": 4.18, "asymmetry": 0.49}, "Se6": {"Vzz_1e21_V_per_m2": -7.84, "asymmetry": 0.88}}}, "structure": {"cell": {"a": 10.097, "b": 3.952, "c": 13.768, "beta": 99.49}, "sites": [["Sn", "2e", 0.0653, 0.25, 0.2877], ["Sn", "2e", 0.4236, 0.25, 0.819], ["Sn", "2e", 0.6451, 0.25, 0.572], ["Sb", "2e", 0.8356, 0.25, 0.0484], ["Se", "2e", 0.3357, 0.25, 0.2882], ["Se", "2e", 0.3504, 0.25, 0.0095], ["Se", "2e", 0.3765, 0.25, 0.5687], ["Se", "2e", 0.765, 0.25, 0.239], ["Se", "2e", 0.9131, 0.25, 0.5726], ["Se", "2e", 0.9542, 0.25, 0.8699]], "relaxed_in": "r²SCAN+rVV10", "starting_structure": "a calculated one from the Alexandria database"}, "ground_state": {"method": "r²SCAN+rVV10", "program": "dft", "energy_above_hull_meV_per_atom": 41, "magnetic_order": "none"}, "notes_on_the_results": {"notes": ["By Löwdin's projections, Sb's p orbital along the axis of Vzz holds 0.80 electrons, and the two across it 0.82 each on average. These counts move charge from anions to cations, so they compare only between sites with like neighbours, and to about 0.03 electron. In our tests an imbalance of under 0.2 electron followed the gradient poorly.", "At Sn1, Sn2, Sn3, Se1, Se2, Se3, Se4, Se5 and Se6, a coarser mesh of k-points may change the gradient by up to a quarter, or by 0.04 × 10²¹ V/m² where it is small.", "Where the asymmetry is near 1, Vzz's sign and axis say little."]}, "run_times": {"this_property": ["r²SCAN+rVV10 single point with electric field gradients, 2 runs (20 atoms): 39 s (160 k-points) and 72 s (378 k-points) on 16 vCPUs (AMD EPYC).", "r²SCAN+rVV10 single point (20 atoms, 160 k-points): 56 s on 16 vCPUs (AMD EPYC).", "Together these used 45 vCPU-minutes."]}}